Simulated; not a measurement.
{"formula": "BiSe2", "space_group": "C2/m", "property": "point defect", "of": {"defect": "As on Se's site", "site": ["Se", "4i", 0.4181, 0, 0.0426]}, "method": {"name": "r²SCAN+rVV10 supercell at one k-point, searched from several starting structures in PBEsol, corrected for its size, and set against HSE06's band edges", "program": "VASP 6.6.1, with our DFT code for the band edges and the permittivity, and pydefect 0.10.1 for the correction", "known_error": "Twenty-four acceptors' levels were 0.26 eV from measured ones on average, and mostly too deep; formation energies were 0.5 eV off for Schottky and Frenkel pairs, nearly all in halides, and a like calculation of neutral oxygen vacancies was 0.8 eV off."}, "notes": ["Charges from +1 to −1 were calculated, in a supercell of 48 atoms whose images lie 10.9 Å apart. There, at one mean-value k-point, away from Γ, VASP relaxed ten defect structures with PBEsol, and then, with r²SCAN+rVV10, the best at each charge that the defect held. A relaxation stops, often at its first step in the second functional, once it is predicted to gain under 4 meV more in the first or 8 meV in the second, and that gain is counted. One that runs out of steps may have up to 50 meV left. The size correction (after Kumagai and Oba) uses a static permittivity of 16 to 101 by axis, from our DFT code's perturbation theory with r²SCAN. That functional gives this crystal a direct gap of only 0.54 eV, so the permittivity is a rough one, from a coarse k-mesh that avoids the points of high symmetry. Of two sites it is on the one that is lowest at a charge of −1, by 0.56 eV in PBEsol. Its other charges were started only there, and on another site its levels may differ.", "Only the nearest neighbours are listed, so longer bonds may be left out.", "The remaining notes are on the crystal's structure and ground state.", "A crystal with this formula and space group has been made, but this one began from another, predicted structure, and needn't have the same arrangement of atoms.", "The ground state's two gaps alone don't show whether spin–orbit coupling has inverted the bands.", "Without spin–orbit coupling, the gap in r²SCAN+rVV10 of a compound of Pb, Bi or Po can be far wider than the real one, as it is in PbTe and Bi₂Te₃.", "With spin–orbit coupling a gap in r²SCAN+rVV10 is usually too narrow, unless the bands are inverted, so it needn't be nearer the real one than the gap without."], "caution": "Some of these results are doubtful; see the notes after them.", "values": {"host_band_gap_eV": 0.79, "stable_charges": [1, -1], "further_charges_may_be_stable": true, "transition_levels": [{"charges": "+1/-1", "above_valence_band_eV": 0.49, "below_conduction_band_eV": 0.3}], "formation_energy_with_fermi_level_at_valence_band_top_eV": {"+1": 0.56, "-1": 1.54}, "formation_energy_with_fermi_level_in_mid_gap_eV": 0.96, "growth_for_these_energies": {"favours_the_defect": "most", "chemical_potentials_from_elements_at_0_K_eV": {"As": -0.34, "Se": 0.0}, "in_equilibrium_with": ["the phases into which the crystal would decompose, in its place", "elemental Se", "solid As₂Se₃ from the Materials Project"]}}, "structure": {"cell": {"a": 10.944, "b": 4.174, "c": 9.276, "beta": 127.7}, "sites": [["Bi", "4i", 0.0419, 0, 0.3251], ["Se", "4i", 0.3126, 0, 0.3795], ["Se", "4i", 0.4181, 0, 0.0426]], "relaxed_in": "r²SCAN+rVV10", "starting_structure": "a calculated one from the Alexandria database"}, "ground_state": {"method": "r²SCAN+rVV10", "program": "our DFT code", "energy_above_hull_meV_per_atom": 41, "magnetic_order": "none"}, "notes_on_the_results": {"notes": ["Aligned by the mean electrostatic potential, HSE06's valence-band top lies 0.18 eV below r²SCAN+rVV10's, and its conduction-band bottom 0.11 eV above r²SCAN+rVV10's, whose gap is 0.50 eV with the supercell's settings. These values leave out spin–orbit coupling, which narrows the ground state's gap by 0.36 eV. Unless it is said below, a deep level stays put while those edges move, so its depth changes by that edge's shift.", "The level (+1/−1) is where those two charges cross, but the charge 0 may be stable between them, since not every starting structure settled in the search for a distortion that traps its electron. The charge of −1 may not be stable at all, since the state at a charge of 0 may lie lower.", "At a charge of −1, it has 1 Se at 2.41 Å and 2 Bi at 2.84 Å, where Se had 1 Se at 2.36 Å and 2 Bi at 2.95 Å. At a charge of +1, it has 2 Se at 2.36 to 2.49 Å, where Se had 1 Se at 2.36 Å, and lies 0.8 Å off the site.", "These energies put the crystal 41 meV per atom above its competing phases of other formulas, so it is taken as level with them, which narrows the chemical potentials' range or fixes them.", "Not every starting structure settled in the search for a distortion that traps an electron at a charge of +1, so a lower state at a charge of 0 may have been missed.", "These further numbers aren't settled. A state at a charge of 0 isn't counted, since a carrier might trap itself more deeply. If it is counted, then by r²SCAN+rVV10's own states, at +1, 0 and −1, (+1/0) lies 0.05 eV inside the conduction band. A carrier in a wide orbital is counted from its band edge there, and moves with it from r²SCAN to HSE06. The energy of so spread a hole depends on the cell. At its one k-point, the perfect crystal's highest filled level lies 0.15 eV below the valence-band top.", "The remaining notes are on the crystal's structure and ground state.", "Another structure of this formula, one from the Materials Project in space group C2/m too but with its atoms arranged differently, lies 26 meV per atom below the crystal."]}, "run_times": {"this_property": ["Our DFT code, r²SCAN single point, 2 runs (6 atoms): 7 s (72 k-points) and 15 s (240 k-points) on 4 vCPUs (AMD EPYC).", "Our DFT code, r²SCAN single point with band energies (6 atoms, 160 k-points, bands at 226 k-points): 12 s on 16 vCPUs (AMD EPYC).", "Our DFT code, r²SCAN single point with band energies, 2 runs (6 atoms, 160 k-points): 14 s (bands at 60 k-points) and 18 s (bands at 101 k-points) on 4 vCPUs (AMD EPYC).", "Our DFT code, HSE06 single point with band energies (6 atoms, 108 k-points, bands at 9 k-points): 2.4 min on 16 vCPUs (Intel Xeon).", "Our DFT code, r²SCAN single point with band energies (6 atoms, 135 k-points, bands at 4 k-points): 14 s on 4 vCPUs (Intel Xeon).", "Our DFT code, r²SCAN DFPT permittivity and Born charges with their ground state (6 atoms, 60 k-points): 2.0 min on 16 vCPUs (Intel Xeon).", "Our DFT code, r²SCAN DFPT Γ-point phonons with their ground state (6 atoms, 60 k-points): 3.4 min on 16 vCPUs (Intel Xeon).", "pydefect, finite-size charge corrections, 13 runs: 2 to 4 s each on 4 vCPUs (Intel Xeon), summing to 38 s.", "Its runs, timed or not, include those on the perfect crystal, and any on an element, but not those behind its hull of competing phases."]}}